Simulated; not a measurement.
{"formula": "PdScF6", "space_group": "P-1", "property": "surface energy and band edges", "of": {"face": "(0 0 1)", "termination": "half a plane of Pd, with 3 F at 1.19 Å beneath it as cut"}, "method": {"name": "r²SCAN on a slab, with HSE06 for the band edges that are marked so", "program": "dft"}, "notes": ["The cut leaves half of one plane on each side, and a face that ends in a whole plane can have very different values.", "The cut breaks 13.1 Pd–F (1.96 to 2.16 Å) bonds per nm², for the two new faces together.", "The slab is bare and stoichiometric. A learned potential (PET-OMat) chose its cut and starting positions, from which r²SCAN relaxed it, with its middle held.", "The remaining notes are on the crystal's structure and ground state.", "r²SCAN can choose the wrong magnetic order, or give one to a crystal that really has none."], "caution": "Some of these results are doubtful; see the notes after them.", "structure": {"cell": {"a": 5.105, "b": 5.103, "c": 5.514, "alpha": 62.95, "beta": 89.72, "gamma": 61.48}, "sites": [["Pd", "1a", 0, 0, 0], ["Sc", "1f", 0.5, 0, 0.5], ["F", "2i", 0.1141, 0.1318, 0.2458], ["F", "2i", 0.2401, 0.1431, 0.7519], ["F", "2i", 0.3994, 0.4807, 0.2605]], "relaxed_in": "r²SCAN", "starting_structure": "a calculated one from the Alexandria database", "slab": {"atoms": 160, "thickness_A": 23.6, "surface_cell": {"a": 10.21, "b": 10.21, "gamma": 61.5}}}, "values": {"surface_energy_J_per_m2": null, "ionisation_energy_eV": null, "electron_affinity_eV": null}, "ground_state": {"method": "r²SCAN", "program": "dft", "energy_above_hull_meV_per_atom": 61, "magnetic_order": "antiferromagnetic"}, "notes_on_the_results": {"notes": ["Those differ slightly, which adds to the error of any difference between the runs, and can by itself fail a check.", "The slab, or the cell that it's set against, may not have kept the crystal's state of spins and orbitals. So its figures are unreliable, and none is given as a value.", "The remaining notes are on the crystal's structure and ground state.", "Without a U, the gap in r²SCAN of a compound with moments on an open d shell can be several times too narrow."], "on_the_method": {"known_error": "None applies, since it gives no value."}}, "run_times": {"this_property": ["The learned potential PET-OMat, first guess at the structure, which DFT may not use (16 atoms): 9 s on 4 vCPUs (AMD EPYC).", "The learned potential PET-OMat, screening and relaxations of candidate slabs, 4 runs: from 2.3 min (at most 96 atoms, 1 face) to 11 min (at most 96 atoms, 13 faces) on 16 vCPUs, summing to 21 min.", "r²SCAN relaxation in a fixed cell, 6 runs (spin-polarised, cell with vacuum): from 80 s (48 atoms, 6 k-points, 12 steps) to 9.4 min (160 atoms, 9 k-points, 14 steps) on 16 vCPUs, summing to 31 min.", "r²SCAN single point, 12 runs (spin-polarised): from 21 s (16 atoms, 162 k-points) to 11 min (80 atoms, 60 k-points, cell with vacuum) on 16 vCPUs, summing to 32 min.", "r²SCAN single point with band energies, 3 runs (spin-polarised, cell with vacuum): from 3.1 min (80 atoms, 18 k-points, bands at 22 k-points) to 9.0 min (80 atoms, 60 k-points, bands at 22 k-points) on 16 vCPUs, summing to 19 min.", "r²SCAN single point with band energies (16 atoms, 32 k-points, bands at 1 k-point, spin-polarised): 24 s on 4 vCPUs (Intel Xeon).", "HSE06 single point, 4 runs (spin-polarised): from 28 s (16 atoms, 32 k-points) to 19 min (96 atoms, 4 k-points, cell with vacuum) on 16 vCPUs, summing to 30 min.", "r²SCAN relaxation in a fixed cell, with its SCF unconverged (96 atoms, 4 k-points, spin-polarised, cell with vacuum): 37 min on 16 vCPUs (AMD EPYC).", "r²SCAN relaxation in a fixed cell (96 atoms, 4 k-points, spin-polarised, cell with vacuum, 13 steps): 3.4 h on 32 vCPUs (Intel Xeon).", "Together these used 156 vCPU-hours.", "These runs were for 3 cuts of its faces together."]}}